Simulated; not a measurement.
{"reaction": "AsMe2Cl → AsMe2 + Cl", "what": "Loss of Cl from chlorodimethylarsine as a radical, in the gas", "ligands": {"Me": "methyl"}, "about": "Each species is calculated as one uncharged molecule in vacuum, in its lowest form found, whatever its form in a real solid, liquid or vapour. Molecules are chosen to fill series, and some have never been made.", "series": ["Loss of Cl from MMe2Cl as a radical, in the gas", "Loss of X from AsMe2X as a radical, in the gas", "Loss of Cl from AsClZ2 as a radical, in the gas"], "method": {"program": "The DFT code, in Gaussian basis sets, with all electrons and scalar relativity (X2C).", "structures": "Shapes, conformers and spins were searched with the learned potential OrbMol-v2. The lowest few of each spin were then relaxed in PBE0-D3(BJ), which also gave the harmonic vibrations. That used x2c-TZVPPall on C and H, and the energies' basis on other atoms.", "energies": "Single points on those structures, each with a search for lower electronic states, in x2c-TZVPPall (quadruple zeta from K on) with added diffuse functions, and with no counterpoise correction. Open shells are unrestricted, and so is a singlet where that lowers it. Each species has the spin that is lowest in ωB97M-V, which is the main method. ωB97M(2) is a double hybrid.", "CCSD(T)": "On restricted Hartree–Fock orbitals, in x2c-TZVPPall, plus MP2's change on going to x2c-QZVPPall with added diffuse functions. Hf to Hg instead have cc-pwCVTZ-PP and cc-pwCVQZ-PP, with core potentials. The valence is correlated, with any shells just under it, and the rest is frozen. It isn't extrapolated to a complete basis.", "thermal_terms": "An ideal gas at 1 bar, of rigid rotors with PBE0-D3(BJ)'s unscaled harmonic vibrations. The entropy of modes under about 100 cm⁻¹ is damped by Grimme's formula. Only one conformer counts, so entropies and free energies of floppy molecules are rough. All the methods share these terms, and the spin–orbit shift.", "charges_and_bond_orders": "Intrinsic charges and spin populations come from the DFT code's own form of intrinsic atomic orbitals, and bond orders are Wiberg–Mayer indices in similar orbitals.", "spin_orbit_coupling": "Only degenerate radicals' first-order lowering is counted, from their PBE0 orbitals, or for a free atom from the DFT code's built-in PBE atom."}, "check_against_measurements": "On 36 measured main-group bond enthalpies (nearly all to H, halogens or alkyls, and none of them to Ga or In), ωB97M-V is off by a mean of 10 kJ/mol (3.1%), and passes the marks that were set beforehand. Its changes between like molecules are 18% off, and 40 of the 40 clear ones have the right sign. The other methods' mean errors are PBE0-D3(BJ) 4.7% on 39, r²SCAN-D4 5.4% on 39, ωB97M(2) 3.3%, CCSD(T) 3.3% on 38. Cases that the two ωB97M functionals were probably fitted to don't count for those.", "check_of_the_search": "Of 139 random reactions that were searched again, with 2.5 times the effort and other random starts, 0 of 263 species and 2 of 32 saddles came out over 4 kJ/mol lower. The largest fall in a barrier was 41 kJ/mol (13%). The reaction enthalpies moved by a mean of 0.1 kJ/mol (0.04%). That leaves out 1 whose repeat hadn't ended.", "products_less_reactants": {"enthalpy_at_298_K_kJ_per_mol": {"ωB97M-V": 338.0, "PBE0-D3(BJ)": 337.5, "r²SCAN-D4": 336.0, "ωB97M(2)": 339.2, "CCSD(T)": 329.0}, "agreement": "The 5 values agree on its sign. They span 10 kJ/mol, or 3% of ωB97M-V's.", "its_parts_kJ_per_mol": {"ωB97M-V electronic energy": 345.5, "spin–orbit shift": -3.7, "PBE0-D3(BJ) zero-point energy": -6.6, "heating to 298 K": 2.9}, "PBE0-D3(BJ)_entropy_at_298_K_J_per_mol_K": 132, "ωB97M-V_Gibbs_energy_at_1_bar_kJ_per_mol": {"298 K": 299, "500 K": 272, "700 K": 246}, "D3(BJ)_dispersion's_part_of_PBE0's_value_kJ_per_mol": 7.0}, "the_broken_bond_in_PBE0-D3(BJ)": {"ligand": "Cl", "distances_Å": {"As–Cl": 2.203}, "bond_order": 0.86, "relaxed_force_constant_N_per_m": 214, "ligand's_intrinsic_charge_e": -0.34, "ligand's_Bader_charge_e": -0.53, "electronic_energy_to_part_the_unrelaxed_fragments_kJ_per_mol": 346, "their_relaxation_afterwards_kJ_per_mol": {"the rest": -2, "the ligand": 0}}, "ceilings_on_the_rate": {"method": "A rough ceiling, as no path was searched: the equilibrium constant, times the rate at which the two products would rejoin if every collision of hard spheres 5 Å across did so, and at most kT/h. A barrier to rejoining, a change of spin or the need to line up makes the real rate lower, perhaps by powers of ten. It's the forward rate alone, in the high-pressure limit, so a small molecule at a reactor's pressure can be far slower, and a surface far faster. The rates aren't checked against measurements, and an error of 10 kJ/mol changes one 8-fold at 300 °C. The methods share their entropies, whose error can be tenfold too, and isn't in the spread.", "200 °C": {"log10_of_the_rate_per_s": {"ωB97M-V": -20.5, "PBE0-D3(BJ)": -20.5, "r²SCAN-D4": -20.3, "ωB97M(2)": -20.7, "CCSD(T)": -19.5}, "spread_across_methods_in_powers_of_ten": 1.1, "in_ωB97M-V": {"set_by": "the products' parting", "ΔH_kJ_per_mol": 338, "log10_of_the_prefactor_of_exp(−ΔH/RT)_per_s": 16.8}}, "300 °C": {"log10_of_the_rate_per_s": {"ωB97M-V": -14.1, "PBE0-D3(BJ)": -14.0, "r²SCAN-D4": -13.9, "ωB97M(2)": -14.2, "CCSD(T)": -13.3}, "spread_across_methods_in_powers_of_ten": 0.9, "in_ωB97M-V": {"set_by": "the products' parting", "ΔH_kJ_per_mol": 338, "log10_of_the_prefactor_of_exp(−ΔH/RT)_per_s": 16.7}}, "400 °C": {"log10_of_the_rate_per_s": {"ωB97M-V": -9.5, "PBE0-D3(BJ)": -9.5, "r²SCAN-D4": -9.4, "ωB97M(2)": -9.6, "CCSD(T)": -8.8}, "spread_across_methods_in_powers_of_ten": 0.8, "in_ωB97M-V": {"set_by": "the products' parting", "ΔH_kJ_per_mol": 338, "log10_of_the_prefactor_of_exp(−ΔH/RT)_per_s": 16.7}}}, "species": [{"species": "AsMe2Cl", "name": "chlorodimethylarsine", "formula": "C2H6AsCl", "spin": "singlet", "starts_relaxed": {"by the learned potential": 16, "by DFT, until clearly higher": 1}, "in_PBE0-D3(BJ)": {"bonds_to_the_centre": [{"ligand": "Me", "count": 2, "distances_Å": {"As–C": 1.954}, "bond_order": 0.98, "relaxed_force_constant_N_per_m": 249, "ligand's_intrinsic_charge_e": -0.16}, {"ligand": "Cl", "count": 1, "distances_Å": {"As–Cl": 2.203}, "bond_order": 0.86, "relaxed_force_constant_N_per_m": 214, "ligand's_intrinsic_charge_e": -0.34}], "angles_degrees": {"C–As–C": [97], "C–As–Cl": [97]}, "centre's_charge_e": {"intrinsic": 0.67, "Bader": 1.06}, "dipole_moment_D": 2.72, "highest_filled_level_eV": -7.18, "orbital_gap_eV": 6.3, "zero_point_energy_kJ_per_mol": 197.2, "entropy_at_298_K_J_per_mol_K": 342, "strongest_harmonic_infrared_bands_[cm⁻¹,km/mol]": [[388, 46], [591, 27], [839, 13], [914, 17], [1464, 15]], "atoms_Å": "As 0.000 0.000 0.000; C 0.474 -1.824 -0.516; H -0.289 -2.496 -0.116; H 1.438 -2.080 -0.082; H 0.517 -1.917 -1.600; C -1.511 0.199 -1.224; H -1.820 1.243 -1.244; H -2.335 -0.410 -0.845; H -1.239 -0.127 -2.227; Cl 1.493 1.025 -1.254"}}, {"species": "AsMe2", "name": "dimethylarsenic", "formula": "C2H6As", "spin": "doublet", "⟨S²⟩_in_ωB97M-V": 0.753, "starts_relaxed": {"by the learned potential": 16, "by DFT, until clearly higher": 1}, "in_PBE0-D3(BJ)": {"bonds_to_the_centre": [{"ligand": "Me", "count": 2, "distances_Å": {"As–C": 1.963}, "bond_order": 1.01, "relaxed_force_constant_N_per_m": 243, "ligand's_intrinsic_charge_e": -0.17}], "angles_degrees": {"C–As–C": [96]}, "centre's_charge_e": {"intrinsic": 0.34, "Bader": 0.58}, "centre's_intrinsic_spin_population": 0.99, "dipole_moment_D": 1.13, "highest_filled_level_eV": -5.79, "orbital_gap_eV": 3.56, "zero_point_energy_kJ_per_mol": 190.6, "entropy_at_298_K_J_per_mol_K": 309, "strongest_harmonic_infrared_bands_[cm⁻¹,km/mol]": [[589, 31], [912, 22], [1459, 19], [3046, 22], [3156, 14]], "atoms_Å": "As 0.000 0.000 0.000; C 1.621 -0.310 -1.063; H 2.457 0.257 -0.650; H 1.878 -1.371 -1.050; H 1.450 0.003 -2.092; C 0.733 -0.680 1.690; H -0.020 -0.608 2.472; H 1.035 -1.723 1.577; H 1.607 -0.094 1.979"}}, {"species": "Cl", "name": "chlorine atom", "formula": "Cl", "smiles": "[Cl]", "spin": "doublet", "⟨S²⟩_in_ωB97M-V": 0.752}], "run_times": ["search over shapes, conformers and spins, with the learned potential OrbMol-v2, 2 runs (9 to 10 atoms): 18 to 42 s each on 4 vCPUs (AMD EPYC, Intel Xeon).", "PBE0-D3(BJ) relaxations and vibrations, in the DFT code, 3 runs (1 to 10 atoms): 5 to 116 s each on 4 vCPUs (AMD EPYC, Intel Xeon).", "single points in four functionals, with PBE0's charges and bond orders, in the DFT code, 3 runs (1 to 10 atoms): 7 to 76 s each on 4 vCPUs (AMD EPYC, Intel Xeon).", "CCSD(T) in a triple-zeta basis, and MP2 in a quadruple-zeta one, in the DFT code, 2 runs (9 to 10 atoms): 34 to 69 s each on 8 vCPUs (AMD EPYC).", "CCSD(T) in a triple-zeta basis, and MP2 in a quadruple-zeta one, in the DFT code (1 atoms): 4 s on 4 vCPUs (AMD EPYC).", "PBE0-D3(BJ) single points of the two unrelaxed fragments, in the DFT code (9 atoms): 7 s on 4 vCPUs (AMD EPYC)."]}